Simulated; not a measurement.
{"formula": "NaCrSi2O6", "space_group": "C2/c", "property": "the thermal expansion, the Grüneisen parameter, and the volume and bulk modulus when warm", "method": {"name": "quasi-harmonic phonons, starting from the crystal as relaxed in r²SCAN+U (U = 1 eV on Cr)", "program": "The DFT code; the learned potential PET-OMat", "settings": {"functional": "r2SCAN+U", "axes": false}, "run_in": "r²SCAN+U", "by_quantity": ["bulk modulus: r²SCAN+U, Reuss's bound at 300 K", "Grüneisen parameter: r²SCAN+U, quasi-harmonic to first order, at 300 K", "heat capacity: r²SCAN+U, quasi-harmonic to first order, at constant pressure, with the electrons' part, if any, at 300 K", "linear thermal expansion: r²SCAN+U, quasi-harmonic to first order, at 300 K; a mean over directions", "mean linear thermal expansion: r²SCAN+U, quasi-harmonic to first order; a mean over directions"], "in_general": "Phonons at a few wavevectors are calculated with the crystal pulled and pushed, after relaxing it in the chosen functional. Grüneisen's relation gives the expansion, at the volume of 0 K. Further anharmonicity and magnetic disorder are left out. For 50 simple crystals at 300 K, PBEsol and r²SCAN were typically 5–10% off measurement, and one time in ten a quarter off (Adachi, 2009; Corruccini and Gniewek, 1961; others). The DFT code gives the forces and stresses. Our own scripts take the compliance and the phonons by finite differences, and sum over the modes. Learned potentials, on structures that they relaxed, usually guide the choice of wavevectors and swelling.", "caveats": ["Learned potentials only chose its wavevectors and screened its stability.", "This first-order formula was chosen here over the full quasi-harmonic one because it matched measured expansions better, and this crystal may have been among those compared."]}, "structure": {"cell": {"a": 9.593, "b": 8.714, "c": 5.28, "beta": 107.68}, "sites": [["Na", "4e", 0, 0.2006, 0.25], ["Cr", "4e", 0, 0.5924, 0.25], ["Si", "8f", 0.2072, 0.0916, 0.7648], ["O", "8f", 0.114, 0.4201, 0.1375], ["O", "8f", 0.1393, 0.2589, 0.6944], ["O", "8f", 0.1467, 0.0097, 0.9899]], "relaxed_in": "r²SCAN+U (U = 1 eV on Cr)", "starting_structure": "a measured one from the Crystallography Open Database"}, "values": {"mean_linear_thermal_expansion_at_300_K_by_r²SCAN+U_in_10⁻⁶/K": 5.8, "mean_linear_thermal_expansion_from_300_to_1000_K_by_r²SCAN+U_in_10⁻⁶/K": 7.4, "mean_Grüneisen_parameter_at_300_K_by_r²SCAN+U": 0.88, "thermal_pressure_coefficient_at_300_K_by_r²SCAN+U_in_MPa/K": 2.26, "Reuss_bulk_modulus_at_300_K_by_r²SCAN+U_in_GPa": "127.8 (and 131.5 at 0 K without vibrations)", "heat_capacity_at_constant_pressure_at_300_K_by_r²SCAN+U_in_J/(K·mol_of_atoms)": 16.5, "volume_at_300_K_with_vibrations_by_r²SCAN+U_in_Å³_per_atom": "10.63 (and 10.51 without them)", "mean_linear_thermal_expansion_at_300_K_in_the_full_quasi-harmonic_approximation_by_r²SCAN+U_in_10⁻⁶/K": 5.9, "share_of_the_positive_part_of_the_expansion_at_300_K_that_modes_with_a_negative_Grüneisen_parameter_cancel_by_r²SCAN+U_in_%": 0}, "notes_on_the_results": {"notes": ["Thermal expansion, quasi-harmonic to first order, in the DFT code with r²SCAN+U. The phonons are frozen waves at one special wavevector, in a supercell of 40 atoms, with the crystal pulled and pushed by up to 0.8%. The wavevectors were chosen by the learned potential PET-OMat, which gives 7.0 × 10⁻⁶/K for the mean coefficient, on a structure that the potential relaxed and DFT didn't. In our tests such a set typically missed a denser one's mean coefficient by 1%, and one time in ten by 4%.", "At 300 K the mean linear coefficient is 5.8 × 10⁻⁶/K. The mean coefficient is 2.0 at 100 K, 4.5 at 200 K, 6.7 at 400 K, 7.2 at 500 K, 7.7 at 700 K, 8.1 at 1000 K and 8.2 at 1300 K, and averages 7.4 from 300 to 1000 K. The modes and the stiffness are kept as at 0 K, so a real crystal's coefficient usually rises further when hot.", "At 300 K the coefficient is the mean Grüneisen parameter, 0.88, times the heat capacity, 2.57 J/(K cm³), over three times the bulk modulus, 128.8 GPa by Reuss's bound, all at the volume that zero-point motion gives at 0 K. The first two multiply to the thermal pressure coefficient, by which the pressure rises at fixed volume: 2.26 MPa/K. The full quasi-harmonic approximation, which lets the crystal soften as it swells and here, as a simplification, takes each frequency as a straight line in the strain, gives 5.9 × 10⁻⁶/K, and in insulators tends to overshoot.", "The lowest third of the modes, at 217 cm⁻¹ on average and with 45% of their kinetic energy on O, have a Grüneisen parameter of 1.01, and add 3.1 × 10⁻⁶/K to the mean coefficient. For the middle third (402 cm⁻¹, 69% on O) those are 0.82 and 2.0, and for the highest (842 cm⁻¹, 67% on O) 0.67 and 0.7. In our test, a finer set of wavevectors typically moved such a parameter by under 0.1, but by up to 0.4, and a frequency by up to 6%. No mode at these wavevectors has a negative Grüneisen parameter.", "Zero-point motion changes the static crystal's volume by +0.82%, and warming to 300 K by a further +0.28%, which makes 10.63 Å³ per atom. That takes the bulk modulus from the static crystal's 131.5 GPa to 127.8. The heat capacity at 300 K is 16.4 J/(K·mol of atoms) at constant volume, and 16.5 at constant pressure.", "The calculated modes' frequencies follow, in cm⁻¹ at the volume of 0 K, with each one's Grüneisen parameter under an even pressure in brackets. At q = (1, 0, 1/2): 2 × 137 (1.35), 2 × 152 (0.40), 2 × 172 (0.60), 2 × 203 (1.29), 2 × 212 (1.39), 2 × 221 (0.90), 2 × 229 (1.08), 2 × 265 (1.18), 2 × 281 (1.08), 2 × 300 (0.79), 2 × 318 (0.86), 2 × 331 (0.82), 2 × 336 (0.88), 2 × 349 (0.54), 2 × 375 (1.09), 2 × 407 (0.89), 2 × 447 (0.76), 2 × 457 (0.93), 2 × 483 (0.62), 2 × 514 (0.73), 2 × 555 (0.40), 2 × 580 (0.70), 2 × 659 (0.62), 2 × 716 (0.73), 2 × 872 (0.95), 2 × 892 (0.92), 2 × 988 (0.78), 2 × 1037 (0.62), 2 × 1057 (0.54), 2 × 1068 (0.58). Here q is in the reciprocal axes of the conventional cell.", "In DFT the crystal is stable at the wavevectors that were calculated, near the volume that zero-point motion gives it, and hasn't been tested elsewhere. It is stable throughout the zone in the learned potential PET-OMat, on a structure that the potential relaxed and DFT didn't. Left out are defects, melting and other changes of phase, and any anharmonicity beyond the modes' shift with strain. The spins keep their order at 0 K, so what its loss does to the volume, which makes Invar and other magnets shrink, is left out too."], "on_the_method": {"caveats": ["The wavevectors were chosen by the learned potential PET-OMat, which gives 7.0 × 10⁻⁶/K for the mean coefficient, on a structure that the potential relaxed and DFT didn't. In our tests such a set typically missed a denser one's mean coefficient by 1%, and one time in ten by 4%.", "For the middle third (402 cm⁻¹, 69% on O) those are 0.82 and 2.0, and for the highest (842 cm⁻¹, 67% on O) 0.67 and 0.7. In our test, a finer set of wavevectors typically moved such a parameter by under 0.1, but by up to 0.4, and a frequency by up to 6%."]}}, "run_times": {"this_calculation": ["The learned potential PET-OMat, relaxation, and quasi-harmonic phonons in supercells (20-atom unit cell): 1.9 min on 4 vCPUs (AMD EPYC).", "r²SCAN+U single point, 72 runs (spin-polarised): from 7 s (20 atoms, 120 k-points) to 1.9 min (40 atoms, 45 k-points) on 16 vCPUs, summing to 29 min.", "Together these used 7.9 vCPU-hours."]}}